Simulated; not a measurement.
{"material": "amorphous Y₀.₉Si₀.₁O₁.₃₃N₀.₁₅ on GaN", "family": "amorphous insulators on GaN and silicon carbide", "design": {"channel": "GaN", "host": "Y", "guest": "Si", "share": 0.1, "nitrogen": 0.1}, "what": "band alignment of amorphous Y₀.₉Si₀.₁O₁.₃₃N₀.₁₅ on GaN(0001)", "method": "The line-up is the mean of 10 stacks in r²SCAN, and the insulator's edges are the median of 6 vibrating cells in dielectric-dependent PBE0. All were quenched with the learned potential PET-MAD. The channel's edges are HSE06's, with spin–orbit coupling. The code is our DFT code, but for the channel's lattice and spin–orbit shift and the permittivity, which are VASP's. The interfaces are abrupt, with no interlayer. A stack has a gap if r²SCAN gives it over 0.3 eV at its one k-point. The others are averaged in, and the barriers are unsound if they are the majority. The optical permittivity is from r²SCAN in VASP.", "check_against_measurements": {"summary": "Barriers for holes were compared with 18 photoemission values from three groups, mostly of simple oxides on GaN. A change of insulator within one group's values was 0.63 eV off, against 1.03 eV for predicting no change, but among the metal oxides alone it was hardly better than predicting no change. Barriers for electrons failed the same check (1.6 eV off, no better than no change), and oxynitrides, the interface's own dipole and the other properties are unchecked.", "properties": {"barrier for holes": {"bar": "missed, with an error in a change of 0.63 eV, where 0.5 was allowed and predicting no change gives 1.03", "least_change_taken_as_resolved": "0.65 eV"}}, "failed": {"barrier for electrons": "an error in a change of 1.63 eV, against a bar of 0.50 and 1.60 for predicting no change"}}, "known_limit": "Against 12 measured cases on GaN and SiC, ten of this method's conduction edges were within about 0.8 eV, as often high as low. MgO's was about 3 eV too low, and that of an oxide of Al and Ti 1.5 eV too high. So a change in the barrier for electrons between insulators was no better than predicting none.", "caveats": ["By our own rule, a cell is partly crystallised if its cations' strongest Bragg peak is over half a perfect crystal's. Glassy ones have 0.15 to 0.4 of it, and some lie between.", "The hybrid's gaps of these glasses can miss those of real films by about 2 eV either way. Silica's is 9.9 eV against a measured 8.9 (Afanas'ev and Stesmans, 2000), and MgO's barriers on GaN are 2.3 eV for holes and 0.1 for electrons, against a measured 1.2 and 2.8 (Supardan and colleagues, 2019)."], "percent_of_stacks_with_a_gap": 90.0, "channel_gap_ev": 3.154, "values": {"electron_barrier_ev": 1.525, "hole_barrier_ev": 0.034, "insulator_gap_ev": 4.714, "density_g_cm3": 4.709, "optical_permittivity": 3.823}, "standard_errors_of_sampling": {"electron_barrier_ev": 0.143, "hole_barrier_ev": 0.139, "insulator_gap_ev": 0.088, "density_g_cm3": 0.049, "optical_permittivity": 0.03}, "partly_crystallised_but_counted_with_the_rest": {"stacks": "0 of 10", "cells_of_the_glass": "0 of 6"}, "definitions": "The barrier for holes is the channel's valence edge less the insulator's, and that for electrons is the insulator's conduction edge less the channel's. By our own rule, the glass's valence edge passes over one filled level for every 20 anions, which in oxides usually puts it 0.2 to 0.7 eV under the highest, and with nitrogen can put it further. Its conduction edge passes over up to as many empty levels that are spread over fewer than ten atoms.", "run_times": ["r²SCAN and HSE06 on the channel's crystal in our DFT code (4 atoms): 11 s on 16 vCPUs (Intel Xeon).", "melt, quench and vibrations of the glass with PET-MAD, 6 runs (99 atoms): 2,158 to 2,741 s each on 4 vCPUs (AMD EPYC).", "r²SCAN relaxation of the glass in our DFT code, 6 runs (99 atoms): 175 to 504 s each on 16 vCPUs (AMD EPYC, Intel Xeon).", "levels of the glass in our DFT code, once with HSE06 and twice with dielectric-dependent PBE0, 6 runs (99 atoms): 181 to 263 s each on 16 vCPUs (AMD EPYC).", "melt and quench of the insulator on the channel with PET-MAD, 10 runs (283 atoms): 1,406 to 5,101 s each on 16 vCPUs (AMD EPYC).", "r²SCAN relaxation of the stack in our DFT code, 10 runs (373 atoms): 335 to 812 s each on 16 vCPUs (AMD EPYC, Intel Xeon)."]}